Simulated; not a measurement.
{"formula": "Lu2RuRh", "space_group": "Fm-3m", "property": "relaxed structure and formation energy", "method": {"name": "r²SCAN", "program": "dft", "known_error": "On alloys and other crystals with few anions or none in our tests, it missed measured formation enthalpies by 0.05 eV per atom and volumes by 1.5% on average. Its competing phases and elements may have used any of our builds. Put on one zero, their energies agreed within 0.13 meV per atom in nine of ten, but about one magnetic run in fifty ended in another state."}, "notes": ["A learned potential took the relaxation's first steps, and DFT finished it. No distortion of lower symmetry was looked for, except any that an order of spins or orbitals brings, so the crystal may be unstable against one.", "The hull is built from a list of measured and predicted phases of these elements, in the same method. Most of those were relaxed by a learned potential and then loosely by DFT, which in a few left the potential's cell as it was.", "In our tests the cohesive energies of 22 transition metals missed by 0.4 eV per atom on average, and a compound carries its elements' errors in proportion.", "The states at the Fermi level are averaged over about 0.1 eV.", "The formation energy is relative to hcp Lu (ferromagnetic in r²SCAN, unlike the real metal; the moments lower that metal by about 25 meV per Lu atom), hcp Ru and fcc Rh.", "Our list of phases has no other structure of this formula, so none was compared.", "The relaxed crystal is itself among the listed phases, one from the Materials Project."], "structure": {"cell": {"a": 6.639}, "sites": [["Lu", "8c", 0.25, 0.25, 0.25], ["Ru", "4a", 0, 0, 0], ["Rh", "4b", 0.5, 0.5, 0.5]], "relaxed_in": "r²SCAN", "before_relaxation": {"source": "a calculated one from the Materials Project", "space_group": "Fm-3m", "cell": {"a": 6.621}, "sites": [["Lu", "8c", 0.25, 0.25, 0.25], ["Ru", "4a", 0, 0, 0], ["Rh", "4b", 0.5, 0.5, 0.5]]}}, "values": {"formation_energy_eV_per_atom": -0.763, "energy_above_hull_meV_per_atom": 0, "cohesive_energy_eV_per_atom": 5.86, "band_gap_eV": 0.0, "states_at_fermi_level_per_eV_per_atom": 0.43, "unenhanced_sommerfeld_coefficient_mJ_per_K2_per_mol_of_atoms": 1.02, "density_g_per_cm3": 12.57, "volume_Å3_per_atom": 18.29, "magnetic_order": "none", "dimensions_of_bonding": 3, "is_polar": false, "nearest_neighbours_Å": {"Lu–Rh": 2.87, "Lu–Ru": 2.87}, "neighbours": {"Lu": "4 Ru at 2.87 Å, 4 Rh at 2.87 Å and 6 Lu at 3.32 Å", "Ru": "8 Lu at 2.87 Å and 6 Rh at 3.32 Å", "Rh": "8 Lu at 2.87 Å and 6 Ru at 3.32 Å"}, "lowest_mixture_of_other_formulas": [{"formula": "Lu3RuRh2", "space_group": "Cmmm", "share_of_atoms": 0.6, "formation_energy_eV_per_atom": -0.861, "structure_is_by_analogy": true}, {"formula": "Lu4Ru3Rh", "space_group": "I4/mmm", "share_of_atoms": 0.4, "formation_energy_eV_per_atom": -0.609, "structure_is_by_analogy": true}], "energy_above_that_mixture_meV_per_atom": -3}, "notes_on_the_results": {"notes": ["No lower state came from starting with parallel or opposed spins."]}, "run_times": {"relaxation_and_ground_state": ["The learned potential PET-MAD, first guess at the structure, which DFT may not use (4 atoms): 15 s on 4 vCPUs (AMD EPYC).", "r²SCAN single point, 8 runs: from 5 s (4 atoms, 432 k-points, light settings) to 21 s (8 atoms, 256 k-points, spin-polarised, light settings) on 4 vCPUs (Intel Xeon), summing to 78 s.", "r²SCAN relaxation, 2 runs (4 atoms, 4 steps): 7 s (8×8×8 k-mesh) and 14 s (14×14×14 k-mesh) on 4 vCPUs (Intel Xeon).", "r²SCAN single point with band energies (4 atoms, 9×9×9 k-mesh, bands at 108 k-points): 9 s on 4 vCPUs (Intel Xeon).", "Together these used 8.2 vCPU-minutes."]}}